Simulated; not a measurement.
{"formula": "Ag7SeF5", "space_group": "Cmcm", "property": "relaxed structure and formation energy", "method": {"name": "r²SCAN", "program": "dft", "known_error": "On oxides and halides in our tests, it missed measured formation enthalpies by 0.07 eV per atom and volumes by 1% on average. Its competing phases and elements may have used any of our builds. Put on one zero, their energies agreed within 0.13 meV per atom in nine of ten, but about one magnetic run in fifty ended in another state."}, "notes": ["The hull is built from a list of measured and predicted phases of these elements, in the same method. Most of those were relaxed by a learned potential and then loosely by DFT, which in a few left the potential's cell as it was.", "In our tests the cohesive energies of 22 transition metals missed by 0.4 eV per atom on average, and a compound carries its elements' errors in proportion.", "A label such as Ag1 counts that element's sites, in the structure's order.", "The formation energy is relative to fcc Ag, trigonal Se and F₂ molecules.", "Our list of phases has no other structure of this formula, so none was compared.", "r²SCAN puts Cu's and Ag's filled d levels too high, so such a compound's gap is typically 1 to 2 eV too narrow, and can close."], "caution": "Some of these results are doubtful; see the notes after them.", "structure": {"cell": {"a": 4.017, "b": 9.262, "c": 21.33}, "sites": [["Ag", "4c", 0, 0.4375, 0.25], ["Ag", "8f", 0, 0.0677, 0.1144], ["Ag", "8f", 0, 0.2267, 0.6811], ["Ag", "8f", 0, 0.3497, 0.0291], ["Se", "4c", 0, 0.133, 0.25], ["F", "4a", 0, 0, 0], ["F", "8f", 0, 0.3002, 0.5768], ["F", "8f", 0, 0.4075, 0.134]], "relaxed_in": "r²SCAN", "before_relaxation": {"source": "a calculated one from the Alexandria database", "space_group": "Cmc2_1", "cell": {"a": 3.629, "b": 11.158, "c": 21.328}, "sites": [["Ag", "4a", 0, 0.0094, 0], ["Ag", "4a", 0, 0.1151, 0.2337], ["Ag", "4a", 0, 0.1774, 0.7789], ["Ag", "4a", 0, 0.3096, 0.4381], ["Ag", "4a", 0, 0.3262, 0.5743], ["Ag", "4a", 0, 0.3909, 0.1322], ["Ag", "4a", 0, 0.4315, 0.8968], ["Se", "4a", 0, 0.3208, 0.0127], ["F", "4a", 0, 0.0555, 0.1172], ["F", "4a", 0, 0.0945, 0.8764], ["F", "4a", 0, 0.176, 0.3451], ["F", "4a", 0, 0.25, 0.6791], ["F", "4a", 0, 0.4645, 0.2358]]}}, "values": {"formation_energy_eV_per_atom": -0.929, "energy_above_hull_meV_per_atom": 23, "cohesive_energy_eV_per_atom": 3.01, "band_gap_eV": 0.0, "states_at_fermi_level_per_eV_per_atom": 0.015, "unenhanced_sommerfeld_coefficient_mJ_per_K2_per_mol_of_atoms": 0.04, "density_g_per_cm3": 7.78, "volume_Å3_per_atom": 15.26, "magnetic_order": "none", "dimensions_of_bonding": 3, "is_polar": false, "nearest_neighbours_Å": {"Ag–F": 2.3, "Ag–Se": 2.7}, "neighbours": {"Ag1": "2 F at 2.49 Å, 3 Se (2 at 2.70 and 1 at 2.82 Å) and 4 Ag at 2.92 Å", "Ag2": "5 F (2 at 2.48, 1 at 2.52 and 2 at 2.53 Å), 1 Se at 2.96 Å and 4 Ag (1 at 3.08, 2 at 3.11 and 1 at 3.18 Å) [AgF₅Se octahedron, angles 73 to 108°]", "Ag3": "3 F (1 at 2.33 and 2 at 2.57 Å), 2 Se at 2.81 Å and 6 Ag at 2.92 to 3.11 Å", "Ag4": "6 F at 2.30 to 2.64 Å and 4 Ag (2 at 3.00, 1 at 3.05 and 1 at 3.18 Å) [AgF₆ octahedron, uneven bonds, angles 75 to 106°]", "Se": "9 Ag at 2.70 to 2.96 Å", "F1 and F3": "6 Ag at 2.30 to 2.57 Å", "F2": "6 Ag at 2.31 to 2.64 Å"}, "lowest_mixture_of_other_formulas": [{"formula": "Ag2F", "space_group": "P-3m1", "share_of_atoms": 0.56, "formation_energy_eV_per_atom": -0.847, "structure_is_from": "the Materials Project"}, {"formula": "Ag3SeF2", "space_group": "Immm", "share_of_atoms": 0.33, "formation_energy_eV_per_atom": -0.848, "structure_is_from": "Alexandria"}, {"formula": "SeF4", "space_group": "P2_12_12_1", "share_of_atoms": 0.11, "formation_energy_eV_per_atom": -1.802, "structure_is_from": "the Materials Project"}], "energy_above_that_mixture_meV_per_atom": 23}, "notes_on_the_results": {"notes": ["DFT reaches this structure both by itself and after a learned potential has taken the relaxation's first steps. No distortion of lower symmetry was looked for, except any that an order of spins or orbitals brings, so the crystal may be unstable against one.", "The states at the Fermi level are averaged over about 0.1 eV. The mesh of k-points doesn't resolve so few, so they and the Sommerfeld coefficient are only rough.", "The crystal's relaxation began in space group Cmc2_1 with 26 atoms in the primitive cell, and ended within 0.03 Å of the higher symmetry of space group Cmcm.", "Through its 0 to 3 Se and 2 to 6 F, each Ag shares edges with 10 to 12 Ag, and corners with 6 to 14 Ag (Ag–Se/F–Ag 96 to 180°).", "No lower state came from starting with parallel or opposed spins.", "It has no gap, as the valence and conduction bands overlap, by at least 0.07 eV."]}, "run_times": {"relaxation_and_ground_state": ["The learned potential PET-MAD, first guess at the structure, which DFT may not use (26 atoms): 15 s on 4 vCPUs (AMD EPYC).", "r²SCAN single point, 3 runs (26 atoms): from 33 s (36 k-points, light settings) to 79 s (24 k-points, spin-polarised) on 4 vCPUs (Intel Xeon), summing to 2.8 min.", "r²SCAN single point, 5 runs (26 atoms): from 16 s (36 k-points, spin-polarised, light settings) to 73 s (160 k-points) on 16 vCPUs (Intel Xeon), summing to 3.9 min.", "r²SCAN relaxation, 5 runs (26 atoms): from 23 s (24 k-points, 5 steps) to 3.6 min (120 k-points, 9 steps) on 16 vCPUs (Intel Xeon), summing to 7.7 min.", "r²SCAN single point with band energies, 3 runs (26 atoms, 96 k-points): from 33 s (bands at 76 k-points) to 45 s (bands at 16 k-points) on 16 vCPUs, summing to 1.9 min.", "Together these used 3.8 vCPU-hours."]}}